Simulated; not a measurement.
{"formula": "TaNi3Se4", "space_group": "P-43m", "property": "relaxed structure and formation energy", "method": {"name": "r²SCAN", "program": "dft", "known_error": "On magnetic metals in our tests, it missed measured formation enthalpies by 0.08 eV per atom and volumes by 2% on average. Its competing phases and elements may have used any of our builds. Put on one zero, their energies agreed within 0.13 meV per atom in nine of ten, but about one magnetic run in fifty ended in another state."}, "notes": ["A learned potential took the relaxation's first steps, and DFT finished it. No distortion of lower symmetry was looked for, except any that an order of spins or orbitals brings, so the crystal may be unstable against one.", "The values with spin–orbit coupling rest on a further run, with no atom moved and the spins started along c. All the others leave it out.", "The hull is built from a list of measured and predicted phases of these elements, in the same method. Most of those were relaxed by a learned potential and then loosely by DFT, which in a few left the potential's cell as it was.", "In our tests the cohesive energies of 22 transition metals missed by 0.4 eV per atom on average, and a compound carries its elements' errors in proportion.", "The states at the Fermi level are averaged over about 0.1 eV.", "The formation energy is relative to ferromagnetic fcc Ni, bcc Ta and trigonal Se.", "Our list of phases has no other structure of this formula, so none was compared.", "Without a U, r²SCAN can turn an insulating sulfide or selenide with moments into a metal, as r²SCAN did GaV₄S₈ in our tests, though most such metals had no gap in HSE06 either.", "r²SCAN can give a metal moments that are too large, or that the real one lacks, and can choose the wrong order."], "structure": {"cell": {"a": 5.518}, "sites": [["Ni", "3c", 0, 0.5, 0.5], ["Ta", "1b", 0.5, 0.5, 0.5], ["Se", "4e", 0.2444, 0.2444, 0.2444]], "relaxed_in": "r²SCAN", "before_relaxation": {"source": "a calculated one from the Alexandria database", "space_group": "P-43m", "cell": {"a": 5.516}, "sites": [["Ni", "3c", 0, 0.5, 0.5], ["Ta", "1b", 0.5, 0.5, 0.5], ["Se", "4e", 0.2416, 0.2416, 0.2416]]}}, "values": {"formation_energy_eV_per_atom": -0.5, "energy_above_hull_meV_per_atom": 61, "cohesive_energy_eV_per_atom": 4.5, "band_gap_eV": 0.0, "states_at_fermi_level_per_eV_per_atom": 0.32, "unenhanced_sommerfeld_coefficient_mJ_per_K2_per_mol_of_atoms": 0.75, "density_g_per_cm3": 6.65, "volume_Å3_per_atom": 21.0, "magnetic_order": "ferromagnetic", "kind_of_order_is_decided_in_this_method": true, "net_moment_μB_per_formula_unit": 3.0, "formation_energy_with_spin_orbit_eV_per_atom": -0.498, "band_gap_with_spin_orbit_eV": 0.0, "states_at_fermi_level_with_spin_orbit_per_eV_per_atom": 0.32, "dimensions_of_bonding": 3, "is_polar": false, "nearest_neighbours_Å": {"Ni–Se": 2.41, "Ta–Se": 2.44}, "neighbours": {"Ni": "4 Se at 2.41 Å and 2 Ta at 2.76 Å [NiSe₄ tetrahedron]", "Ta": "4 Se at 2.44 Å and 6 Ni at 2.76 Å [TaSe₄ tetrahedron]", "Se": "3 Ni at 2.41 Å and 1 Ta at 2.44 Å"}, "shortest_distances_of_other_pairs_Å": {"Ni–Ni": 3.9}, "lowest_mixture_of_other_formulas": [{"formula": "Ta2Ni3Se8", "space_group": "Pbam", "share_of_atoms": 0.812, "formation_energy_eV_per_atom": -0.691, "structure_is_from": "the Materials Project"}, {"formula": "Ni", "share_of_atoms": 0.188}], "energy_above_that_mixture_meV_per_atom": 61}, "notes_on_the_results": {"notes": ["Through its 4 Se, Ni shares edges with 2 Ta, and corners with 8 Ni (Ni–Se–Ni 108°). Through its 4 Se, Ta shares edges with 6 Ni."]}, "run_times": {"relaxation_and_ground_state": ["The learned potential PET-OMat, first guess at the structure, which DFT may not use (8 atoms): 9 s on 4 vCPUs (AMD EPYC).", "r²SCAN single point, 8 runs: from 6 s (8 atoms, 108 k-points, light settings) to 44 s (16 atoms, 64 k-points, spin-polarised, light settings) on 4 vCPUs (AMD EPYC), summing to 2.2 min.", "r²SCAN single point (16 atoms, 294 k-points, spin-polarised): 39 s on 16 vCPUs (AMD EPYC).", "r²SCAN relaxation, 2 runs (spin-polarised): 12 s (8 atoms, 256 k-points, 5 steps) and 76 s (16 atoms, 294 k-points, 4 steps) on 16 vCPUs (AMD EPYC).", "r²SCAN single point (16 atoms, 64 k-points, spin-polarised, light settings): 3.4 min on 16 vCPUs (AMD EPYC).", "r²SCAN single point with band energies, 4 runs (8 atoms, 256 k-points, spin-polarised): from 20 s (bands at 21 k-points) to 35 s (bands at 49 k-points) on 4 vCPUs (AMD EPYC), summing to 1.9 min.", "r²SCAN single point with band energies (8 atoms, 256 k-points, bands at 179 k-points, spin-polarised): 23 s on 16 vCPUs (AMD EPYC).", "r²SCAN single point with density of states (8 atoms, 108 k-points, 864-point k-mesh for the density of states, spin-polarised): 17 s on 4 vCPUs (AMD EPYC).", "r²SCAN+SOC single point with density of states (8 atoms, 108 k-points, 864-point k-mesh for the density of states): 38 s on 16 vCPUs (AMD EPYC).", "Together these used 2.0 vCPU-hours."]}}